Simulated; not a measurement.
{"formula": "NaCaCuF6", "space_group": "P-31c", "property": "effective masses", "method": {"name": "r²SCAN without spin–orbit coupling or phonons, as the bare bands' conductivity masses, averaged over each edge's carriers at 300 K", "program": "The DFT code and BoltzTraP2 26.3.1"}, "notes": ["A carrier's mass is the harmonic mean over directions.", "The distance to the next band is the least at one k-point, among the states within 0.1 eV of the edge.", "A density-of-states mass is that of one band with both spins which would hold as many carriers.", "The moments are held in their order, which a real crystal may have lost at 300 K. Another order, even of nearly the same energy, can halve or double a heavy mass.", "Values are capped at 50 mₑ. A heavier mass is only rough, and the interpolation's noise can make it far too light.", "Coordinates of k are in the reciprocal axes of the conventional cell.", "The remaining notes are on the crystal's structure and ground state.", "r²SCAN can choose the wrong magnetic order, or give one to a crystal that really has none."], "caution": "Some of these results are doubtful; see the notes after them.", "values": {"electron_mass_mₑ": 18, "electron_masses_by_direction_mₑ": {"in the ab plane": 24, "along c": 12}, "electron_density_of_states_mass_mₑ": 10, "effective_density_of_conduction_states_at_300_K_per_cm3": 8.3e+20, "conduction_bottom_at": "near k = (0.67, −0.33, 0.31)", "distance_to_the_next_conduction_band_of_its_spin_eV": 0.0, "distance_to_the_conduction_bottom_of_the_other_spin_eV": "over 5", "hole_mass_mₑ": 46, "hole_masses_by_direction_mₑ": {"in the ab plane": "over 50", "along c": 21}, "hole_density_of_states_mass_mₑ": 25, "effective_density_of_valence_states_at_300_K_per_cm3": 3.1e+21, "valence_top_at": "near k = (0.65, −0.31, 0.33)", "distance_to_the_next_valence_band_of_its_spin_eV": 0.0, "distance_to_the_valence_top_of_the_other_spin_eV": 0.37}, "structure": {"cell": {"a": 5.546, "c": 9.048}, "sites": [["Na", "2b", 0, 0, 0], ["Ca", "2c", "1/3", "2/3", 0.25], ["Cu", "2d", "2/3", "1/3", 0.25], ["F", "12i", 0.0496, 0.3817, 0.634]], "relaxed_in": "r²SCAN", "starting_structure": "a calculated one from the Alexandria database"}, "ground_state": {"method": "r²SCAN", "program": "dft", "energy_above_hull_meV_per_atom": 33, "magnetic_order": "ferromagnetic", "kind_of_order_is_decided_in_this_method": false}, "notes_on_the_results": {"notes": ["Electrons, whose edge lies at a point near k = (0.67, −0.33, 0.31): 24.4 mₑ in the ab plane and 12.2 along c, with a harmonic mean of 18.3. Their density-of-states mass, that of one band with both spins which would hold as many carriers as all their valleys do, is 10.3 mₑ. At the edge's own wavevector, the next band of its spin lies 0.10 eV higher. Among the states within 0.1 eV of the edge, that vertical distance falls to zero. The other spin's edge lies about 5.11 eV higher.", "Holes, whose edge lies at a point near k = (0.65, −0.31, 0.33): 110 mₑ in the ab plane and 20.8 along c, with a harmonic mean of 45.7. Their density-of-states mass, that of one band with both spins which would hold as many carriers as all their valleys do, is 24.6 mₑ. At the edge's own wavevector, the next band of its spin lies 0.06 eV lower. Among the states within 0.1 eV of the edge, that vertical distance falls to zero. The other spin's edge lies about 0.37 eV lower.", "HSE06 puts the valence top at Γ, so the holes' masses may differ from these.", "The gap of these bands, 2.21 eV, is well under HSE06's, 4.18, but HSE06 can overstate the gaps of such compounds, so either may be the nearer.", "The interpolation failed our checks on a uniform k-mesh of 320 points, so these masses are from one of 648, with any finer points near the band edges.", "The remaining notes are on the crystal's structure and ground state.", "The magnetic order is undecided, since the lowest states are too close to rank with confidence.", "The gap depends on the order: in r²SCAN and on the same k-points, another state, with opposed spins and no net moment, has a gap that is 0.06 eV wider.", "Without a U, the gap in r²SCAN of a compound with moments on an open d shell can be several times too narrow."], "on_the_method": {"known_error": "We have no test on magnets or on bands as narrow as its electrons' and holes', whose masses depend strongly on the functional, and whose real carriers often hop as small polarons."}}, "run_times": {"this_property": ["r²SCAN single point with band energies, 12 runs (18 atoms, 196 k-points, spin-polarised): from 10 s (bands at 1 k-point) to 87 s (bands at 320 k-points) on 16 vCPUs, summing to 7.6 min.", "BoltzTraP2, band interpolation and Boltzmann transport, 2 runs (18 atoms, 12 bands): 8 s (157 irreducible k-points) and 12 s (559 irreducible k-points) on 4 vCPUs (AMD EPYC).", "Together these used 2.0 vCPU-hours."]}}